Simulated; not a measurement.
{"formula": "Sc2Cr2Ge2C", "space_group": "I4/mmm", "property": "magnetic moments under pressure", "method": {"name": "r²SCAN, from cells of slightly less and more volume with the shape and atoms relaxed, at 0 K", "program": "dft", "known_error": "In our tests of r²SCAN on three strongly magnetic metals, the net moment's fall with pressure was within 12% of the measured one in two of them, but three times too small in YFe₂, and in 29 crystals whose d ln m/d ln V was 1 or more, another meta-GGA found no magnetic order in half, and typically differed by a factor of two in the rest."}, "notes": ["The remaining notes are on the crystal's structure and ground state.", "r²SCAN can give a metal moments that are too large, or that the real one lacks, and can choose the wrong order."], "caution": "The crystal's structure or ground state is in some doubt; see the notes after the results.", "values": {"log_moment_slope_with_log_volume": 1.36, "hydrostatic_bulk_modulus_GPa": 99.5}, "structure": {"cell": {"a": 3.978, "c": 13.846}, "sites": [["Sc", "4e", 0, 0, 0.1635], ["Cr", "4c", 0, 0.5, 0], ["Ge", "4e", 0, 0, 0.3682], ["C", "2a", 0, 0, 0]], "relaxed_in": "r²SCAN", "starting_structure": "a calculated one from the Alexandria database"}, "ground_state": {"method": "r²SCAN", "program": "dft", "energy_above_hull_meV_per_atom": 0, "magnetic_order": "antiferromagnetic"}, "notes_on_the_results": {"notes": ["With 2% less and more volume (steps of 0.02 in ln V), and the shape and atoms relaxed, in the same magnetic order, the pressure changes by +2.10 and −1.88 GPa, which is a bulk modulus of 99.5 GPa. Each 1% of volume changes a by 0.35% and c by 0.29%.", "The integral of the spin density's size, which is 0.84 μB per atom, changes by −2.83% when squeezed and by +2.62% when stretched, so d ln m/d ln V is 1.36.", "The remaining notes are on the crystal's structure and ground state.", "In its magnetic order, a distortion shifts atoms by up to 0.03 Å, which is averaged out in the structure that is given."]}, "run_times": {"this_property": ["r²SCAN relaxation in a fixed cell, 9 runs (28 atoms, 245 k-points, spin-polarised): from 2.3 min (2 steps) to 4.1 min (4 steps) on 16 vCPUs (AMD EPYC), summing to 30 min."]}}